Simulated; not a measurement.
{"formula": "RbK3I4", "space_group": "P2/c", "property": "Bader charges", "method": {"name": "r²SCAN+rVV10, with Bader's analysis of the density", "program": "our DFT code", "known_error": "In our tests on over 100 crystals, our DFT code's and VASP's mean charges of an element differed by 0.01 e in the median, and by about 0.3 e at most, in perchlorates, where our DFT code's match a calculation with all the electrons."}, "notes": ["A Bader charge is not an oxidation state: in a salt it's usually smaller, and in an alloy it also counts how the atoms share the space.", "Our own script averages the atoms' charges, and gives any maximum of the density on a bond between two like atoms of a non-metal or metalloid to those atoms.", "The values leave out spin–orbit coupling.", "The remaining notes are on the crystal's structure and ground state.", "The gap of a halide in r²SCAN+rVV10 is typically 25 to 35% too narrow, by our tests.", "With spin–orbit coupling a gap in r²SCAN+rVV10 is usually too narrow, so it needn't be nearer the real one than the gap without."], "values": {"mean_charges_e": {"Rb": 0.82, "K": 0.83, "I": -0.83}, "mean_basin_volumes_Å3": {"Rb": 29.9, "K": 23.2, "I": 63.6}}, "structure": {"cell": {"a": 8.677, "b": 10.019, "c": 8.671, "beta": 109.48}, "sites": [["Rb", "2e", 0, 0.1255, 0.25], ["K", "2e", 0, 0.6238, 0.25], ["K", "2f", 0.5, 0.3762, 0.25], ["K", "2f", 0.5, 0.874, 0.25], ["I", "4g", 0.253, 0.3793, 0.5047], ["I", "4g", 0.2589, 0.1297, 0.9994]], "relaxed_in": "r²SCAN+rVV10", "starting_structure": "a calculated one from the Alexandria database"}, "ground_state": {"method": "r²SCAN+rVV10", "program": "our DFT code", "energy_above_hull_meV_per_atom": 2, "magnetic_order": "none"}, "run_times": {"this_property": ["Our DFT code, r²SCAN+rVV10 single point with Bader charges (16 atoms, 60 k-points): 26 s on 16 vCPUs (Intel Xeon)."]}}